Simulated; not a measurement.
{"property": "XPS core-level shifts at a defect", "host": "bulk 2H-WSe₂", "formula": "WSe2", "space_group": "P6_3/mmc", "defect": "N on a site of Se next to N on a site of Se", "symbol": "N_Se–N_Se(0)", "charge": 0, "series": ["Core-level shifts of N in bulk 2H-WSe₂", "Core-level shifts of the host's atoms around a guest on a site of Se next to N on a site of Se in bulk 2H-WSe₂"], "method": "Every value is calculated by DFT, and not measured, in the plane-wave PAW program VASP 6.6.1. The cell has 120 sites, on the measured lattice (Schutte et al., Journal of Solid State Chemistry, 1987, doi:10.1016/0022-4596(87)90057-0), with one mean-value k-point, a cutoff of 410 eV and the PAW files N, Se_GW and W_sv. The start is the lowest state of this charge in an earlier search of many sites, shapes and spins, in r²SCAN and HSE06. Its relaxation is in the meta-GGA r²SCAN, as a closed shell. That state's bonds, charges and core levels are used to choose at most three atoms, within 5.5 Å of the defect. On that structure, r²SCAN, the screened hybrid HSE06 and the GGA PBEsol give each one's binding energy as the difference of two total energies (ΔSCF), without and with a whole core hole. Its electron leaves the cell, the valence electrons relax, and the atoms and the other core electrons are held. The hole has no spin, and there is no spin–orbit coupling. Such an energy holds a constant of the PAW file, so only its shift is given, from a reference in the same supercell. Our own code aligns each cell with the perfect one by its far atoms' core levels, and takes out the potential of a charged defect's images, as Kumagai and Oba's point charges (Phys. Rev. B 89, 195205) in the crystal's calculated static permittivity. Bader charges are from critic2, with the smooth valence density summed in the whole density's basins, so they can differ from all-electron ones. The warm-ups start from neutral atoms' density, which in a charged cell draws a harmless warning from VASP's mixer (BRMIX).", "definitions": "A positive shift is to a higher binding energy. It's that between two peaks of one sample, with one Fermi level, in the limit of few defects. A defect that moves the Fermi level also moves all the peaks together, which isn't counted. A charged defect's own potential is counted, with no screening by free carriers or by a nearby defect of the other sign. The initial-state part is from the Kohn–Sham core level in the ground state, and the screening part is the rest, which is negative where the electrons screen the hole better than at the reference. The final state is the one that an SCF with a closed shell reached, and there are no satellites, widths or intensities. Few atoms lie beside a dilute defect, so a shift doesn't show that its peak could be seen. A small v is a vacancy.", "lab_check": "This method missed its lab check, whose mark was a mean miss of 25%. On 36 shifts of a host's atom with one or two known bonds changed, r²SCAN's mean miss was 0.63 eV, or 56% of the measured shifts' mean size (59% in HSE06 and 52% in PBEsol). Of the 34 that were measured at 0.3 eV or more, it gave 33 the right sign and 1 almost no shift, but it gave the smaller shift of Si–H in silicon the wrong sign. All are lines of O, C, Si, Ge or As, so no metal's line was checked, and none was measured at a lone defect in a bulk crystal. They are of the same bond at a surface, at an interface or in a film, where its strain, screening and charge differ. Our shift was too large in 13 of the 14 where our defect was charged (mostly O–H), and too small in 15 of the 22 where it was neutral. On 6 shifts between two forms of a guest, mostly in heavily doped or implanted samples, r²SCAN's mean miss was 2.55 eV (89%), with every sign right. Most of that miss is from two shifts in SiO₂ between forms of opposite charge, which it made about 2.5 times too large.", "known_error": "In our tests in r²SCAN, a cell about twice as large moved 35 shifts at 16 charged defects by a mean 0.02 eV (1.5% of their mean size) and at most 0.08, and 12 shifts at 6 neutral ones by a mean 0.04 eV (6%) and at most 0.15, at a deep defect in silicon. A cutoff of 600 eV with harder PAW files for the light elements moved 20 shifts by a mean 0.01 eV (0.7%). Like atoms' core levels in the perfect cells differ by up to 0.04 eV, and mostly by under 0.01, so a shift of under 0.1 eV means little. Searching 61 defects again, with three times the random moves, found a lower state at 7 of their 183 stable charges (4%).", "lines": [{"line": "N 1s", "atom": "N1", "which": "the defect's own N", "neighbours_in_r²SCAN": "3 W at 2.00 to 2.02 Å", "Bader_charge_in_r²SCAN_e": -1.24, "against": "the line of N_Se(-1) in the same crystal", "shift_eV": {"r²SCAN": 0.61, "HSE06": 0.68, "PBEsol": 0.58}, "agreement_between_methods": "The three methods agree on the sign. They span 0.10 eV, or 16% of their mean size.", "parts_in_r²SCAN_eV": {"initial_state": 0.81, "screening": -0.2}, "alignment_and_images_included_in_r²SCAN_eV": 0.17, "reference_sites_in_r²SCAN": [{"neighbours": "3 W at 2.02 Å", "Bader_charge_e": -1.25}]}, {"line": "W 4f", "atom": "W3", "which": "the W whose bonds the defect changes most, or one of several such, which is on or near a site of its own, 2.0 Å from the nearest part of the defect", "neighbours_in_r²SCAN": "2 N at 2.00 Å and 4 Se at 2.56 to 2.59 Å", "Bader_charge_in_r²SCAN_e": 1.55, "against": "the line of W in the perfect crystal", "shift_eV": {"r²SCAN": 0.37, "HSE06": 0.44, "PBEsol": 0.32}, "agreement_between_methods": "The three methods agree on the sign. They span 0.12 eV, or 32% of their mean size.", "parts_in_r²SCAN_eV": {"initial_state": 0.34, "screening": 0.03}, "alignment_and_images_included_in_r²SCAN_eV": -0.13, "reference_sites_in_r²SCAN": [{"neighbours": "6 Se at 2.52 to 2.53 Å", "Bader_charge_e": 1.1}]}, {"line": "Se 3d", "atom": "Se10", "which": "of the Se at and around the defect, the one with the largest initial-state shift, which is on or near a site of its own, 3.2 Å from the nearest part of the defect", "neighbours_in_r²SCAN": "3 W at 2.54 to 2.58 Å and 2 N at 3.21 to 3.22 Å", "Bader_charge_in_r²SCAN_e": -0.56, "against": "the line of Se in the perfect crystal", "shift_eV": {"r²SCAN": -0.24, "HSE06": -0.24, "PBEsol": -0.23}, "agreement_between_methods": "The three methods agree on the sign. They span 0.01 eV, or 4% of their mean size.", "parts_in_r²SCAN_eV": {"initial_state": -0.19, "screening": -0.05}, "alignment_and_images_included_in_r²SCAN_eV": -0.13, "reference_sites_in_r²SCAN": [{"neighbours": "3 W at 2.52 to 2.53 Å", "Bader_charge_e": -0.55}]}], "structure_in_r²SCAN": {"shape": "One N lies 0.75 Å from a 3-fold site of Se, with 3 W at 2.00 to 2.02 Å. One N lies 0.76 Å from a 3-fold site of Se, with 3 W at 2.00 to 2.02 Å. Those two atoms are 3.15 Å apart.", "largest_force_eV_per_Å": 0.03, "triplet_above_the_closed_shell_at_this_structure_and_k_point_eV": 0.52, "nearest_and_most_shifted_atoms": {"columns": "atom, x, y and z (Å from the defect's middle), Bader charge (e), and initial-state shift (eV; N 1s, Se 3d and W 4f) from its own site in the perfect crystal, or for one of the defect's own atoms from its reference", "rows": ["N1 1.577 0.000 0.001 -1.24 +0.81", "N2 -1.577 0.000 -0.001 -1.24 +0.80", "W3 0.000 -0.779 -0.958 +1.55 +0.34", "W4 3.142 -0.858 -0.927 +1.33 +0.18", "W5 -3.142 -0.857 -0.931 +1.33 +0.17", "W6 1.635 1.780 -0.959 +1.31 +0.05", "W7 -1.638 1.781 -0.961 +1.31 +0.04", "Se8 1.642 0.017 -2.795 -0.52 -0.12", "Se9 -1.639 0.017 -2.797 -0.52 -0.12", "Se10 -0.003 2.701 0.748 -0.56 -0.19", "Se11 0.000 -2.708 0.738 -0.54 +0.01", "Se12 -3.232 -2.757 0.768 -0.56 -0.02", "Se13 3.230 -2.759 0.775 -0.56 -0.03", "Se14 -3.226 2.787 0.758 -0.56 -0.08", "Se15 3.225 2.793 0.757 -0.55 -0.07", "Se16 -4.843 0.005 0.751 -0.56 -0.03"]}, "references": {"N_Se(-1)": "One N lies 0.70 Å from a 3-fold site of Se, with 3 W at 2.02 Å."}, "primitive_cell_Å": ["3.2820 0.0000 0.0000", "-1.6410 2.8423 0.0000", "0.0000 0.0000 12.9600"], "supercell_matrix": [[0, -4, 0], [1, 0, 1], [-5, -3, 0]], "nearest_image_Å": 13.1}, "run_times": ["r²SCAN relaxation in VASP, with core levels and a triplet's single point, 2 runs (120 atoms): 810 to 813 s each on 16 vCPUs (AMD EPYC, Intel Xeon).", "r²SCAN relaxation of the perfect cell in VASP, with core levels (120 atoms): 370 s on 16 vCPUs (AMD EPYC).", "r²SCAN single point in VASP, and its Bader charges in critic2, 3 runs (120 atoms): 210 to 243 s each on 16 vCPUs (AMD EPYC).", "r²SCAN single points without a core hole and with each, in VASP, from a semilocal warm-up, 4 runs (120 atoms): 306 to 1,244 s each on 16 vCPUs (AMD EPYC).", "HSE06 single point without a core hole, in VASP, from a semilocal warm-up, 3 runs (120 atoms): 1,435 to 1,777 s each on 16 vCPUs (AMD EPYC, Intel Xeon).", "HSE06 single point with a core hole, in VASP, from a semilocal warm-up, 6 runs (120 atoms): 955 to 1,933 s each on 16 vCPUs (AMD EPYC, Intel Xeon).", "PBEsol single points without a core hole and with each, in VASP, from a semilocal warm-up, 4 runs (120 atoms): 191 to 584 s each on 16 vCPUs (AMD EPYC, Intel Xeon).", "PBEsol single point without a core hole, in VASP, from a semilocal warm-up (120 atoms): 175 s on 16 vCPUs (AMD EPYC)."]}